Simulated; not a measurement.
{"formula": "Sr2CdAs2", "space_group": "Cmc2_1", "property": "surface energy and band edges", "of": {"face": "(0 1 0)", "termination": "Sr, with As at 0.47 Å and Cd at 1.81 Å beneath it as cut"}, "method": {"name": "r²SCAN+rVV10 on a slab, with HSE06 for the band edges that are marked so", "program": "dft", "known_error": "In our tests on ten faces, ionisation energies were on average 0.4 eV off in HSE06 and 0.8 in r²SCAN, and up to 1.1 and 1.7 too low (MgO), and seven faces' affinities 0.3 and 0.4 eV off on average, and up to 0.9 and 1.2; the surface energy is untested."}, "notes": ["The cut breaks 11.8 Sr–As (3.11 Å) bonds per nm², for the two new faces together.", "The slab is bare and stoichiometric. A learned potential (PET-OMat) chose its cut and starting positions, from which r²SCAN+rVV10 relaxed it, with its middle held. A reconstruction may have been missed."], "caution": "The crystal's structure or ground state is in some doubt; see the notes after the results.", "structure": {"cell": {"a": 4.446, "b": 16.887, "c": 7.595}, "sites": [["Sr", "4a", 0, 0.0344, 0], ["Sr", "4a", 0, 0.203, 0.3416], ["Cd", "4a", 0, 0.4044, 0.1565], ["As", "4a", 0, 0.1752, 0.7485], ["As", "4a", 0, 0.437, 0.7938]], "relaxed_in": "r²SCAN+rVV10", "starting_structure": "a measured one from the Crystallography Open Database", "slab": {"atoms": 30, "thickness_A": 25.3, "surface_cell": {"a": 4.45, "b": 7.59, "gamma": 90.0}}}, "values": {"surface_energy_J_per_m2": 0.89, "ionisation_energy_eV": 3.24, "electron_affinity_eV": 2.26, "ionisation_energy_hse06_eV": 3.38, "electron_affinity_hse06_eV": 2.13, "gap_at_face_eV": 0.98, "tensile_surface_stress_averaged_over_directions_N_per_m": -0.1, "outer_atoms_move_out_from_slab_middle_A": {"Sr": -0.29}}, "ground_state": {"method": "r²SCAN+rVV10", "program": "dft", "energy_above_hull_meV_per_atom": 0, "magnetic_order": "none"}, "notes_on_the_results": {"notes": ["The remaining notes are on the crystal's structure and ground state.", "At its size, the gap in r²SCAN+rVV10 is typically 20 to 40% too narrow, by our tests, and can be under half the real one."]}, "run_times": {"this_property": ["The learned potential PET-OMat, first guess at the structure, which DFT may not use (10 atoms): 10 s on 4 vCPUs (AMD EPYC).", "The learned potential PET-OMat, screening and relaxations of candidate slabs, 4 runs (at most 128 atoms): from 28 s (1 face) to 4.8 min (13 faces) on 16 vCPUs, summing to 6.6 min.", "r²SCAN+rVV10 relaxation in a fixed cell (30 atoms, 9 k-points, cell with vacuum, 6 steps): 96 s on 4 vCPUs (AMD EPYC 9R45).", "r²SCAN+rVV10 single point, 4 runs: from 17 s (10 atoms, 112 k-points) to 1.9 min (30 atoms, 12 k-points, cell with vacuum) on 4 vCPUs, summing to 4.3 min.", "r²SCAN+rVV10 relaxation in a fixed cell, 5 runs (cell with vacuum): from 34 s (20 atoms, 15 k-points, 5 steps) to 2.3 min (80 atoms, 6 k-points, 5 steps) on 16 vCPUs, summing to 5.8 min.", "r²SCAN+rVV10 single point, 14 runs: from 14 s (30 atoms, 6 k-points, cell with vacuum) to 9.4 min (60 atoms, 49 k-points, cell with vacuum) on 16 vCPUs, summing to 27 min.", "r²SCAN+rVV10 single point, 2 runs: 40 s (10 atoms, 140 k-points) and 53 s (20 atoms, 12 k-points, cell with vacuum) on 4 vCPUs (Intel Xeon).", "r²SCAN+rVV10 single point with band energies, 3 runs (cell with vacuum): from 1.9 min (30 atoms, 28 k-points, bands at 26 k-points) to 4.7 min (80 atoms, 8 k-points, bands at 14 k-points) on 16 vCPUs (Intel Xeon), summing to 8.7 min.", "r²SCAN+rVV10 single point with band energies, 2 runs (10 atoms, bands at 1 k-point): 20 s (48 k-points) and 27 s (80 k-points) on 4 vCPUs (Intel Xeon).", "HSE06 single point (10 atoms, 48 k-points): 22 s on 16 vCPUs (AMD EPYC).", "HSE06 single point, 3 runs (cell with vacuum): from 83 s (20 atoms, 12 k-points) to 5.1 min (50 atoms, 3 k-points) on 16 vCPUs (Intel Xeon), summing to 10 min.", "Together these used 16 vCPU-hours.", "These runs were for 5 cuts of its faces together."]}}